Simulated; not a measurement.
{"formula": "BaO", "space_group": "Fm-3m", "property": "elastic stiffness", "method": {"name": "r²SCAN, from the stresses under strains of about 1% with the atoms relaxed, at 0 K", "program": "dft", "known_error": "In our tests of r²SCAN on semiconductors and insulators without moments, the bulk modulus was typically 6% from the measured one (167 crystals), and the shear modulus 4%, mostly too high (57)."}, "notes": ["The constants are the independent ones, in Voigt's notation.", "The first three moduli are a polycrystal's, as Hill's means of Reuss's and Voigt's bounds, and they give the sound speeds and the Debye temperature. The hydrostatic bulk modulus is a single crystal's, in the limit of zero pressure. The minimum conductivity is Cahill's estimate of what vibrations alone would carry in the same solid fully disordered, at high temperature, and isn't the crystal's.", "An elastically stable crystal can still have unstable vibrations.", "The remaining notes are on the crystal's structure and ground state.", "The gap in r²SCAN is typically 20 to 30% too narrow, by our tests."], "values": {"bulk_modulus_GPa": 75.9, "shear_modulus_GPa": 37.3, "young_modulus_GPa": 96.1, "poisson_ratio": 0.29, "elastically_stable": true, "elastic_constants_GPa": {"C11": 132, "C12": 48.0, "C44": 34.5}, "density_g_per_cm3": 5.98, "hydrostatic_bulk_modulus_GPa": 75.9, "bulk_modulus_bounds_GPa": [75.9, 75.9], "shear_modulus_bounds_GPa": [37.1, 37.4], "universal_anisotropy_index": 0.04, "bulk_over_shear_modulus": 2.04, "young_moduli_along_x_y_z_GPa": [106, 106, 106], "linear_compressibilities_along_x_y_z_per_TPa": [4.39, 4.39, 4.39], "longitudinal_sound_speed_km_per_s": 4.58, "transverse_sound_speed_km_per_s": 2.5, "mean_sound_speed_km_per_s": 2.79, "debye_temperature_K": 299, "minimum_lattice_thermal_conductivity_W_per_m_K": 0.69}, "measured": ["The measured bulk modulus is 75.4 GPa (quoted by Toher et al., arXiv:1611.05714, 2016).", "The measured isotropic shear modulus is 35.4 GPa (quoted by Toher et al., arXiv:1611.05714, 2016).", "The measured isotropic Poisson's ratio is 0.297 (quoted by Toher et al., arXiv:1611.05714, 2016).", "The measured elastic constants are C₁₁ = 126.1 GPa, C₁₂ = 50 GPa and C₄₄ = 33.7 GPa (quoted by Morozovska et al., arXiv:0910.2421, 2009).", "Crystals usually soften as they warm, so a modulus that is measured at room temperature tends to lie below the true one at 0 K.", "Measured: C11 126.1 GPa (experimental value quoted from Madelung's handbook).", "Measured: C11 125.7 GPa (single crystal, 293 K, ultrasonic).", "Measured: C12 50 GPa (experimental value quoted from Madelung's handbook).", "Measured: C12 48.1 GPa (single crystal, 293 K, ultrasonic).", "Measured: C44 34 GPa (NaCl structure).", "Measured: C44 35.5 GPa (single crystal, 293 K, ultrasonic).", "Measured: Debye temperature 291.6 K (rock salt, 298 K, from elastic constants, Hill average of single-crystal constants).", "Measured: Debye temperature 297 K (rock salt, 296 K, from elastic constants, Hill average of single-crystal constants).", "Measured: Debye temperature 370 K (rock salt, calorimetric, from very high temperature heat capacity).", "Measured: Poisson's ratio 0.256 (rock salt, single crystal, 298 K, Hill average from single-crystal constants, ultrasonic pulse).", "Measured: Poisson's ratio 0.297 (isotropic average of measured elastic constants).", "Measured: bulk modulus 70.7 GPa (298 K, adiabatic).", "Measured: bulk modulus 75.4 GPa.", "Measured: bulk modulus 74.06 GPa (298 K, isothermal).", "Measured: density 5.992 g/cm³.", "Measured: density 5.992 g/cm³ (cubic, single crystal, 298 K).", "Measured: longitudinal speed of sound 4.528 km/s (rock salt, 296 K, adiabatic, Hill average of single-crystal constants, ultrasonic pulse).", "Measured: longitudinal speed of sound 4.523 km/s (rock salt, 298 K, adiabatic, Hill average of single-crystal constants, ultrasonic pulse).", "Measured: shear modulus 36 GPa (298 K).", "Measured: shear modulus 35.55 GPa (rock salt, single crystal, 298 K, Hill average from single-crystal constants, ultrasonic pulse).", "Measured: transverse speed of sound 2.436 km/s (rock salt, single crystal, 298 K, Hill average from single-crystal constants, ultrasonic pulse).", "Measured: transverse speed of sound 2.473 km/s (rock salt, 280 K, adiabatic, Hill average of single-crystal constants, ultrasonic pulse).", "Measured: transverse speed of sound 2.476 km/s (rock salt, 296 K, adiabatic, Hill average of single-crystal constants, ultrasonic pulse)."], "structure": {"cell": {"a": 5.544}, "sites": [["Ba", "4a", 0, 0, 0], ["O", "4b", 0.5, 0.5, 0.5]], "relaxed_in": "r²SCAN", "starting_structure": "a measured one from the Crystallography Open Database"}, "ground_state": {"method": "r²SCAN", "program": "dft", "energy_above_hull_meV_per_atom": 0, "magnetic_order": "none"}, "run_times": {"this_property": ["r²SCAN relaxation in a fixed cell for the elastic constants, 2 runs (2 atoms, 432 k-points, 1 step): 3 to 18 s each on 4 vCPUs (Intel Xeon)."]}}